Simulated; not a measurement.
{"formula": "In2AlVO6", "space_group": "R3", "property": "band gap and magnetic moments under pressure", "method": {"name": "r²SCAN+U (U = 1 eV on V), from cells of slightly less and more volume with the shape and atoms relaxed, at 0 K", "program": "dft", "known_error": "In our tests of r²SCAN on nine mostly stiff crystals without moments, the gap's dE/d ln V was on average 1.0 eV from the measured one and its dE/dP 7 meV per GPa, though a soft crystal's error per GPa can be many times that, and those tests say nothing of a magnet's slopes."}, "notes": ["The remaining notes are on the crystal's structure and ground state.", "In our tests on oxides, the gap in r²SCAN with a U missed measured ones by 0.5 eV on average, and was about as often too wide as too narrow.", "r²SCAN+U can choose the wrong magnetic order, or give one to a crystal that really has none."], "values": {"gap_slope_with_pressure_meV_per_GPa": -7.9, "gap_slope_with_log_volume_eV": 1.48, "least_direct_gap_slope_with_log_volume_eV": 1.12, "log_moment_slope_with_log_volume": 0.14, "hydrostatic_bulk_modulus_GPa": 189}, "structure": {"cell": {"a": 5.218, "c": 13.693}, "sites": [["In", "3a", 0, 0, 0], ["In", "3a", 0, 0, 0.4993], ["Al", "3a", 0, 0, 0.7159], ["V", "3a", 0, 0, 0.2168], ["O", "9b", 0.0541, 0.7173, 0.7854], ["O", "9b", 0.0639, 0.3574, 0.2897]], "relaxed_in": "r²SCAN+U (U = 1 eV on V)", "starting_structure": "a calculated one from the Alexandria database"}, "ground_state": {"method": "r²SCAN+U", "program": "dft", "energy_above_hull_meV_per_atom": 57, "band_gap_eV": 1.34, "magnetic_order": "antiferromagnetic"}, "notes_on_the_results": {"notes": ["With 2% less and more volume (steps of 0.02 in ln V), and the shape and atoms relaxed, in the same magnetic order, the pressure changes by +3.91 and −3.64 GPa, which is a bulk modulus of 189 GPa. Each 1% of volume changes a by 0.24% and c by 0.51%.", "The r²SCAN+U gap changes by −33 meV when squeezed and by +27 meV when stretched, so dE/d ln V is 1.48 eV and dE/dP is −7.9 meV per GPa.", "The least direct gap changes by −25 meV when squeezed and by +19 meV when stretched, so its dE/d ln V is 1.12 eV and its dE/dP is −5.9 meV per GPa.", "The integral of the spin density's size, which is 0.21 μB per atom, changes by −0.27% when squeezed and by +0.27% when stretched, so d ln m/d ln V is 0.14."]}, "run_times": {"this_property": ["r²SCAN+U relaxation in a fixed cell, 11 runs (20 atoms, 196 k-points, spin-polarised): from 51 s to 2.5 min (both of those: 4 steps) on 16 vCPUs, summing to 16 min.", "r²SCAN+U single point with band energies, 3 runs (20 atoms, 196 k-points, bands at 89 k-points, spin-polarised): 25 to 41 s each on 16 vCPUs (AMD EPYC), summing to 1.7 min.", "Together these used 4.7 vCPU-hours."]}}